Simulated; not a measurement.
{"formula": "Y5As4S", "space_group": "Immm", "property": "plasma frequency and Fermi velocity", "method": {"name": "r²SCAN", "program": "The DFT code and BoltzTraP2 26.3.1", "known_error": "In our tests on 28 metals, its plasma frequencies missed the measured ones by 13% in the median and were mostly too high, most of all in the magnets Fe and FeSn, at 1.7 and 2.6 times the measured."}, "notes": ["BoltzTraP2 interpolated the bands from 410 irreducible k-points. The sums over the Fermi surface are at 300 K, without spin–orbit coupling. The plasma frequency is Drude's, unscreened. All electrons are taken to have one mean free path λ, which isn't calculated. Correlations that make electrons heavier are left out."], "structure": {"cell": {"a": 4.084, "b": 5.764, "c": 20.393}, "sites": [["Y", "2a", 0, 0, 0], ["Y", "4i", 0, 0, 0.2002], ["Y", "4i", 0, 0, 0.3992], ["As", "4j", 0.5, 0, 0.0986], ["As", "4j", 0.5, 0, 0.3015], ["S", "2d", 0.5, 0, 0.5]], "relaxed_in": "r²SCAN", "starting_structure": "a calculated one from the Alexandria database"}, "values": {"plasma_frequency_eV": 3.44, "rms_fermi_velocity_1e5_m_per_s": 7.71, "resistivity_times_mean_free_path_1e-16_ohm_m2": 33.0, "lowest_plasma_frequency_eV": 3.21, "highest_plasma_frequency_eV": 3.66, "resistivity_times_mean_free_path_along_best_axis_1e-16_ohm_m2": 29.1, "resistivity_times_mean_free_path_along_worst_axis_1e-16_ohm_m2": 38.3}, "ground_state": {"method": "r²SCAN", "program": "dft", "energy_above_hull_meV_per_atom": 5, "magnetic_order": "none"}, "notes_on_the_results": {"notes": ["The plasma frequency is 3.66 eV along b, 3.44 along a and 3.21 along c, with a root mean square of 3.44. On their own k-mesh, these sums have 0.18 states per eV and atom at the Fermi level.", "The resistivity times λ is 29.1 × 10⁻¹⁶ Ω m² along b, 32.7 along a and 38.3 along c, with a harmonic mean of 33.0.", "The remaining notes are on the crystal's structure and ground state.", "The crystal lies 5 meV per atom above another structure of this formula, one built by analogy with a form of Y₅P₄S, in space group I4/m."]}, "run_times": {"this_property": ["r²SCAN single point with band energies, 5 runs (10 atoms, 240 k-points): from 8 s (bands at 65 k-points) to 23 s (bands at 320 k-points) on 16 vCPUs (AMD EPYC), summing to 85 s.", "BoltzTraP2, band interpolation and Boltzmann transport, 3 runs (10 atoms, 4 bands): from 5 s (176 irreducible k-points) to 6 s (410 irreducible k-points) on 4 vCPUs (AMD EPYC), summing to 17 s.", "Together these used 24 vCPU-minutes."]}}